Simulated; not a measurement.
{"formula": "Zr2Mo4In3C3", "space_group": "C2/c", "property": "orbital make-up of the electronic states", "method": {"name": "r²SCAN, with Löwdin's projections of the states", "program": "our DFT code", "known_error": "In our tests on 61 crystals, our DFT code and VASP agreed within 0.05 eV on a centre and 1 point on a share nine times in ten, but another choice of orbitals often changes a share by 10 to 60% of itself, and typically moves a centre by 0.1 eV, or by 0.3 for an early metal's d and 0.7 for a metal's p."}, "notes": ["Our DFT code projects the states on free atoms' orbitals, made orthogonal by Löwdin's method, and our own script averages over energy, so counts and shares are approximate.", "A shell's centre is the mean energy of the middle 80% of its filled states, over all its element's atoms, and its marks are the means around their 10% and 90% points. Its count includes its share of the bonds, so a formally empty shell has one too.", "Energies are from the Fermi level, and states are counted down to −17 eV. A shell may have gaps between its marks, so its centre is a mean and needn't be a level. Weight in a distant band can pull a mark far out, and the centre too.", "Densities of states are of both spins, and are converged to about 5%, except beside narrow peaks and in dips. Those at the Fermi level are averaged over about 0.1 eV, so beside a steep edge they take in its tail.", "The rest of the states lies in shells that aren't named, such as most elements' outer s, or in no orbital, as between the atoms. Most metals' empty p shells aren't projected on, so their neighbours' counts and shares take in part of that weight.", "These states are calculated without spin–orbit coupling, which would split In 5p."], "values": {"filled_shells": {"Zr 4d": {"electrons_per_atom": 3.0, "centre_eV": -3.05, "lower_mark_eV": null, "upper_mark_eV": -0.6}, "Mo 4d": {"electrons_per_atom": 5.1, "centre_eV": -3.13, "lower_mark_eV": -7.2, "upper_mark_eV": -0.5}, "In 5s": {"electrons_per_atom": 1.1, "centre_eV": -6.2, "lower_mark_eV": -8.9, "upper_mark_eV": -2.8}, "In 5p": {"electrons_per_atom": 2.2, "centre_eV": -3.37, "lower_mark_eV": -7.6, "upper_mark_eV": -1.2}, "C 2p": {"electrons_per_atom": 3.1, "centre_eV": -4.87, "lower_mark_eV": -6.1, "upper_mark_eV": -3.0}}, "states_at_the_fermi_level_per_eV_per_atom": 0.5, "mean_states_per_eV_per_atom_in_ranges_from_the_fermi_level": {"−1.5 to 0 eV": 0.45, "−0.3 to 0 eV": 0.5, "0 to 0.3 eV": 0.55, "0 to 1.5 eV": 0.5}, "shares_at_the_fermi_level_percent": {"Mo 4d": 66, "Zr 4d": 15, "In 5p": 9, "C 2p": 6, "In 5s": 2, "the rest": 3}, "states_at_the_fermi_level_per_eV_per_atom_of_its_element": {"Zr 4d": 0.44, "Mo 4d": 0.98, "In 5s": 0.034, "In 5p": 0.17, "C 2p": 0.11}}, "structure": {"cell": {"a": 9.613, "b": 5.575, "c": 14.389, "beta": 103.17}, "sites": [["Zr", "8f", 0.0501, 0.0824, 0.9042], ["Mo", "8f", 0.1086, 0.4148, 0.0742], ["Mo", "8f", 0.2255, 0.4185, 0.4256], ["In", "4e", 0, 0.5263, 0.25], ["In", "8f", 0.1944, 0.1092, 0.2502], ["C", "4c", 0.25, 0.25, 0], ["C", "8f", 0.0839, 0.2504, 0.5001]], "relaxed_in": "r²SCAN", "starting_structure": "a calculated one from the Open Quantum Materials Database"}, "ground_state": {"method": "r²SCAN", "program": "our DFT code", "energy_above_hull_meV_per_atom": 40, "magnetic_order": "none"}, "notes_on_the_results": {"notes": ["Part of Zr 4d lies far down, among the s bands, which pull its lower mark down to −8.0 eV, so that isn't given as a value.", "Within 1.5 eV of the Fermi level the density of states, per eV and atom and averaged over about 0.1 eV, is highest (0.59) at −0.70 eV. Within 1.5 eV of the Fermi level it is lowest (0.30) at −1.30 eV."]}, "run_times": {"this_property": ["Our DFT code, r²SCAN single point with density of states (24 atoms, 8×8×8 k-mesh, 14×14×14 k-mesh for the density of states): 9.0 min on 16 vCPUs (Intel Xeon)."]}}